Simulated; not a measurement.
{"formula": "Cd3Se2S", "space_group": "Cc", "property": "point defect", "of": {"defect": "F on S's site"}, "method": {"name": "DD-RSH-CAM supercell at one k-point, with the atoms held where r²SCAN+rVV10 left them after a search in PBEsol, and corrected for its size", "program": "VASP 6.6.1, with our DFT code for the band gap and the permittivities, and pydefect 0.10.1 for the correction", "known_error": "Seventeen donors' levels were 0.19 eV from measured ones on average, but the six deeper than 0.1 eV were 0.4 off and the worst 1.7."}, "notes": ["Charges from +1 to −1 were calculated, in a supercell of 48 atoms whose images lie 11.2 Å apart. There, at one mean-value k-point, away from Γ, VASP relaxed nine defect structures with PBEsol, and then, with r²SCAN+rVV10, the best at each charge that the defect held. A relaxation stops, often at its first step in the second functional, once it is predicted to gain under 4 meV more in the first or 8 meV in the second, and that gain is counted. One that runs out of steps may have up to 50 meV left. The size correction (after Kumagai and Oba) uses a static permittivity of 9.6.", "Only the nearest neighbours are listed, so longer bonds may be left out.", "A shallow level's depth isn't the hybrid's own, since the model takes its mass and permittivity from the study in r²SCAN.", "The remaining notes are on the crystal's structure and ground state.", "The gap in r²SCAN+rVV10 is typically 20 to 30% too narrow, by our tests."], "structure": {"cell": {"a": 7.366, "b": 12.766, "c": 7.362, "beta": 109.42}, "sites": [["Cd", "4a", 0, 0.0779, 0], ["Cd", "4a", 0.0025, 0.2439, 0.5121], ["Cd", "4a", 0.0154, 0.4163, 0.0131], ["Se", "4a", 0.3802, 0.084, 0.1332], ["Se", "4a", 0.3814, 0.2524, 0.6327], ["S", "4a", 0.3809, 0.4185, 0.1338]], "relaxed_in": "r²SCAN+rVV10", "starting_structure": "a calculated one from the Alexandria database"}, "values": {"host_band_gap_eV": 2.19, "stable_charges": [1, 0], "transition_levels": [{"charges": "+1/0", "above_valence_band_eV": 2.17, "below_conduction_band_eV": 0.02, "kind": "shallow donor"}]}, "ground_state": {"method": "r²SCAN+rVV10", "program": "our DFT code", "energy_above_hull_meV_per_atom": 3, "magnetic_order": "none"}, "notes_on_the_results": {"notes": ["VASP then ran DD-RSH-CAM on three of the defect's structures and on the perfect cell, with the atoms held. Those are the states that were stable in r²SCAN or might become so, and the hybrid hasn't tested any other charge. The valence-band top is the perfect cell's highest level, moved by r²SCAN's step from its k-point to the true top, and the gap of 2.2 eV is DD-RSH-CAM's by our DFT code. DD-RSH-CAM's share of exact exchange falls from 100% at short range to 16% at long range, which is the inverse of the crystal's electronic permittivity, and is half way between at 0.4 Å.", "As the Fermi level rises through the gap, the defect's charge goes from +1 to 0. (+1/0) is shallow: no deeper state of its electron was found, and a hydrogen-like model with a calculated band mass of 0.13 free-electron masses binds it by roughly 0.019 eV. No negative state was found to be stable in the gap (though the crossing (+1/−1) lies only 0.08 eV inside the conduction band).", "Counting from the valence-band top, the study from r²SCAN+rVV10's energies, in HSE06's gap of 1.7 eV, has (+1/0) shallow, about 0.019 eV from the conduction-band bottom by a hydrogen-like model.", "At a charge of +1, it has 4 Cd at 2.47 to 2.62 Å, where S had 4 Cd at 2.54 Å.", "At a charge of −1 the extra electrons spread widely from each of the search's usual starting structures that settled in PBEsol, whose conduction band lies too low. So four distorted starting structures were relaxed again at a k-point where that band lies 0.69 eV higher. The lowest structure that kept those electrons localised was relaxed in r²SCAN+rVV10 at the usual k-point, and kept them there too."]}, "run_times": {"this_property": ["Our DFT code, r²SCAN DFPT permittivity and Born charges with their ground state (12 atoms, 80 k-points, 6×6×6 k-mesh for the density and further k-points of its own for the field's response): 3.9 min on 16 vCPUs (AMD EPYC).", "Our DFT code, RPA@r²SCAN dielectric matrix at one q-point with its ground state (12 atoms, 3 k-points, 1,362 empty bands, 150 eV screening cutoff): 53 s on 16 vCPUs (AMD EPYC).", "Our DFT code, DD-RSH-CAM single point (12 atoms, 60 k-points): 4.5 min on 16 vCPUs (AMD EPYC).", "Our DFT code, DD-RSH-CAM's screened stand-in single point with band energies (12 atoms, 60 k-points, bands at 1 k-point): 5.4 min on 16 vCPUs (AMD EPYC).", "Our DFT code, r²SCAN single point, 2 runs (12 atoms): 14 s (3×3×3 k-mesh) and 37 s (5×5×5 k-mesh) on 4 vCPUs (AMD EPYC).", "Our DFT code, r²SCAN single point with band energies (12 atoms, 3×3×3 k-mesh, bands at 78 k-points): 16 s on 16 vCPUs (AMD EPYC).", "Our DFT code, r²SCAN single point with band energies, 2 runs (12 atoms): 17 s (4×4×4 k-mesh, bands at 4 k-points) and 18 s (3×3×3 k-mesh, bands at 11 k-points) on 4 vCPUs (AMD EPYC).", "Our DFT code, HSE06 single point with band energies (12 atoms, 60 k-points, bands at 1 k-point): 3.4 min on 16 vCPUs (AMD EPYC).", "Our DFT code, r²SCAN DFPT Γ-point phonons, permittivity and Born charges with their ground state (12 atoms, 80 k-points, 6×6×6 k-mesh for the density and further k-points of its own for the field's response): 5.8 min on 16 vCPUs (AMD EPYC).", "pydefect, finite-size charge corrections, 11 runs: 2 to 3 s each on 4 vCPUs (AMD EPYC), summing to 27 s.", "Its runs, timed or not, include those on the perfect crystal, and the semilocal search for the defect's structures."]}}